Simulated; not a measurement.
{"formula": "GeSi", "space_group": "F-43m", "property": "point defect", "of": {"defect": "P on Ge's site"}, "method": {"name": "DD-RSH-CAM supercell at one k-point, with the atoms relaxed from where r²SCAN left them after a search in PBEsol, and corrected for its size", "program": "VASP 6.6.1, with our DFT code for the band gap and the permittivities, and pydefect 0.10.1 for the correction", "known_error": "Seventeen donors' levels were 0.19 eV from measured ones on average, but the six deeper than 0.1 eV were 0.4 off and the worst 1.7; those tests had no relaxation in the hybrid. This method failed a later check on impurities of many sorts, though it would have passed without the cases in Ge. It missed 6 of 24 measured levels, and we allowed at most a fifth. With each missed one put at a band edge, it was off by 19% of the gap on average, and a guess of mid-gap by 28%. That leaves out 82 more, which it hadn't settled or hadn't been run for. Of the 17 in hosts other than Ge it missed 3, and was off by 14%, against that guess's 25%."}, "notes": ["Charges from +1 to −1 were calculated, in a supercell of 54 atoms whose images lie 11.8 Å apart. There, at one mean-value k-point, away from Γ, VASP relaxed eleven defect structures with PBEsol, and then, with r²SCAN, the best at each charge that the defect held. A relaxation stops, often at its first step in the second functional, once it is predicted to gain under 4 meV more in the first or 8 meV in the second, and that gain is counted. One that runs out of steps may have up to 50 meV left. The size correction (after Kumagai and Oba) uses a static permittivity of 13.0.", "Only the nearest neighbours are listed, so longer bonds may be left out.", "A shallow level's depth isn't the hybrid's own, since the model takes its mass and permittivity from the study in r²SCAN."], "caution": "Some of these results are doubtful; see the notes after them.", "values": {"host_band_gap_eV": 1.01, "stable_charges": [1, 0], "further_charges_may_be_stable": true, "transition_levels": [{"charges": "+1/0", "above_valence_band_eV": 0.98, "below_conduction_band_eV": 0.02, "kind": "shallow donor"}]}, "structure": {"cell": {"a": 5.545}, "sites": [["Ge", "4a", 0, 0, 0], ["Si", "4c", 0.25, 0.25, 0.25]], "relaxed_in": "r²SCAN", "starting_structure": "a calculated one from the Materials Project"}, "ground_state": {"method": "r²SCAN", "program": "our DFT code", "energy_above_hull_meV_per_atom": 13, "magnetic_order": "none"}, "notes_on_the_results": {"notes": ["VASP then relaxed the perfect cell and three of the defect's structures in DD-RSH-CAM, on the same lattice. The perfect cell's atoms hardly moved. The valence-band top is the perfect cell's highest level, moved by r²SCAN's step from its k-point to the true top, and the gap of 1.0 eV is DD-RSH-CAM's by our DFT code. DD-RSH-CAM's share of exact exchange falls from 100% at short range to 8% at long range, which is the inverse of the crystal's electronic permittivity, and is half way between at 0.4 Å.", "With r²SCAN, VASP also ran the states that are stable or nearly so in a larger supercell, of 128 atoms whose images lie 15.7 Å apart, but at a charge of 0, a carrier that was held in the first cell didn't stay localised there. So they all keep the first cell's energies, of which that state's is less sure than usual.", "As the Fermi level rises through the gap, the defect's charge goes from +1 to 0. (+1/0) is shallow: no deeper state of its electron was found, and a hydrogen-like model with a calculated band mass of 0.29 free-electron masses binds it by roughly 0.023 eV. No negative state was found to be stable in the gap (though the crossing (+1/−1) lies only 0.31 eV inside the conduction band).", "Counting from the valence-band top, the study from r²SCAN's energies, in HSE06's gap of 1.1 eV, has (+1/0) at 1.03 eV. That puts (+1/0) 0.07 eV below HSE06's conduction-band bottom.", "At a charge of +1, it has 4 Si at 2.36 Å, where Ge had 4 Si at 2.40 Å.", "The defect's own relaxation in DD-RSH-CAM gained 0.00 eV at +1, 0.01 eV at 0 and 0.01 eV at −1.", "At a charge of −1 the extra electrons spread widely from each of the search's usual starting structures that settled in PBEsol, whose conduction band lies too low. So four distorted starting structures were relaxed again at a k-point where that band lies 0.15 eV higher. None gave a settled structure with those electrons localised in the gap. A DX centre isn't ruled out.", "Another form of this crystal is 5 meV per atom lower, so this one may be unstable to a distortion that this supercell can't hold.", "The functionals r²SCAN, HSE06 and DD-RSH-CAM agree that this defect can turn positive (a donor level), and that it is stable at a charge of +1 and 0. A level counts here however deep it is, and needn't dope the crystal. Further charges may be stable in each. The one level that can be compared is (+1/0): r²SCAN, HSE06 and DD-RSH-CAM put it 94%, 98% and 97% of the way up their gaps, and differ by 4% of the gap. In HSE06 and DD-RSH-CAM it is taken as shallow, with a hydrogen-like model's depth. These results aren't independent: each hybrid starts from r²SCAN's structures and spins and tries no other charge, and r²SCAN takes HSE06's band edges.", "Across a series of dopants on Ge's site in this crystal, r²SCAN, HSE06 and DD-RSH-CAM mostly agree on the trend of the levels that all three give as values. Among 18 dopants, 131 pairs of those levels have the same charges and lie at least 5% of the gap apart in some functional, and all three put 125 of these pairs in the same order. That leaves out any level that one of them doesn't settle, on which they may agree less. On whether a dopant can turn positive, negative, both or neither anywhere in the gap, they agree for 22 of the 24 whose stable charges all three give.", "The remaining notes are on the crystal's structure and ground state.", "At its size, the gap in r²SCAN is typically 20 to 40% too narrow, by our tests, and can be under half the real one."]}, "run_times": {"this_property": ["Our DFT code, r²SCAN DFPT permittivity and Born charges with their ground state (2 atoms, 7×7×7 k-mesh, 10×10×10 k-mesh for the density and further k-points of its own for the field's response): 20 s on 4 vCPUs (Intel Xeon Platinum 8488C).", "Our DFT code, RPA@r²SCAN dielectric matrix at one q-point with its ground state (2 atoms, 2×2×2 k-mesh, 383 empty bands, 150 eV screening cutoff): 2 s on 4 vCPUs (AMD EPYC).", "Our DFT code, DD-RSH-CAM single point (2 atoms, 7×7×7 k-mesh): 4 s on 16 vCPUs (AMD EPYC).", "Our DFT code, DD-RSH-CAM's screened stand-in single point with band energies (2 atoms, 7×7×7 k-mesh, bands at 3 k-points): 7 s on 16 vCPUs (AMD EPYC).", "Our DFT code, r²SCAN single point (2 atoms, 6×6×6 k-mesh): 2 s on 4 vCPUs (AMD EPYC 9R05).", "Our DFT code, HSE06 single point with band energies (2 atoms, 7×7×7 k-mesh, bands at 3 k-points): 6 s on 16 vCPUs (AMD EPYC).", "Our DFT code, r²SCAN single point with band energies (2 atoms, 432 k-points, bands at 4 k-points): 3 s on 4 vCPUs (Intel Xeon 6975P-C).", "Our DFT code, r²SCAN DFPT Γ-point phonons, permittivity and Born charges with their ground state (2 atoms, 7×7×7 k-mesh, 10×10×10 k-mesh for the density and further k-points of its own for the field's response): 12 s on 4 vCPUs (Intel Xeon 6975P-C).", "pydefect, finite-size charge corrections, 15 runs: 2 to 3 s each on 4 vCPUs (AMD EPYC), summing to 34 s.", "Its runs, timed or not, include those on the perfect crystal, and the semilocal search for the defect's structures."]}}